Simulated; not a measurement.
{"film": "amorphous In–Ga–Zn oxide (In:Ga:Zn = 4:1:1)", "defect": "an oxygen vacancy", "method": "Plane-wave PAW DFT in VASP 6.6.1, with the potentials In_d, Ga_d_GW, Zn, O and H, at 450 eV, in a periodic amorphous cell of about 72 metal atoms, made self-consistent at the one k-point (¼, ¼, ¼). Each run begins with a rough one in PBEsol, which in a charged cell gives a BRMIX warning, as it starts from neutral atoms. Every run is a single point at a structure that r²SCAN relaxed in our DFT code, in a cell that a learned potential had quenched. A defect's structure is a minimum from a search about one site. It needn't be the lowest there, nor its charge the stable one. The cell has one defect for about 100 O, and a uniform background cancels any charge. Its O are matched to the perfect film's by the least movement, which also names any vacant site, and a distance from the defect is from the nearest of that site and its H. r²SCAN and LAK are meta-GGAs, and HSE06 is a screened hybrid. A shift is a core electron's binding energy, as XPS sees it, less its element's mean in the perfect cell. An initial-state shift has no hole, and is that of the depth of r²SCAN's 1s level, for the metals too. A shift with the hole comes from the cost in total energy of taking an electron from one atom's O 1s, In 3d, Ga 2p or Zn 2p shell and out of the cell, while the valence electrons relax, without spin, and the atoms and the other core electrons are held. That cost less the 1s level's depth is set against its mean over eight O, or two atoms of that metal, drawn at random from the perfect cell, and the difference is added to the initial-state shift. A defect's cell is aligned with the perfect one on the levels of the half of the atoms that lie furthest from the defect. The atoms described are any hydroxyl's O, the nearest metal to any H on metal and, where electrons are trapped, the nearby metal or pair of metals whose spheres gain most s electrons in r²SCAN. Beside an H, those must also match the metals that hold the electrons in our DFT code. If that leaves no O or no metal, the most changed one is added, which is that within 4 Å whose 1s level the defect moves most, up or down. In, Ga and Zn count as bonded to O within 2.65, 2.35 and 2.5 Å, and to H within 2.45, 2.2 and 2.25, and H to O within 1.3.", "film's_making": "The film is modelled by 7 cubic, periodic and stoichiometric cells of 174 atoms, with no surface and no hydrogen of their own. A learned potential cooled each from a melt, at 10 K/ps from 1,900 to 700 K, at no pressure. 1 more of this film's cells was dropped for beginning to crystallise. r²SCAN relaxed the cells to zero pressure, though a cube keeps a shear stress of about 1 GPa, and aged them: it put a vacancy (neutral, and +2) or a proton at each O, or a hydride beside each metal atom, relaxed, undid that and relaxed again, and kept any form that was over 0.04 eV lower with no O–O or metal–metal bond. A wider search can still find lower ones. A sputtered or ALD film isn't made so, and its structure may differ.", "known_errors": "An initial-state shift can have the wrong sign beside a defect: in our first 450 or so defects, r²SCAN's hole added 0.4 to 1.0 eV at a hydroxyl, and took 0.3 to 1.0 eV from a metal with trapped electrons, 0.2 ± 0.1 from a hydride's metal and 0.1 ± 0.2 from an O beside a vacancy. Beside a charged defect that was alone, with no free carriers, the shifts would be roughly 0.2 eV higher for each positive charge and lower for each negative one, which can be 100% of them, and that isn't added. The few drawn atoms leave the zero of the shifts with a hole unsure by about 0.04 eV, or 8% of a shift of 0.5 eV. In five defects' cells, a cutoff of 600 eV or four k-points moved r²SCAN's shifts by at most 0.01 eV, or 2% of their mean size. Between gases, such shifts were within about 5% of those of PySCF with all electrons, though each metal had only two or three gases. No larger cell was tried, and no second code has repeated a film.", "lab_check": "Against hydroxyls' measured O 1s shifts in eight crystalline hydroxides and oxyhydroxides, r²SCAN's were 14% (0.16 eV) off on average, mostly too small, which passes our bar of 25%. LAK's and HSE06's were 12% off. In amorphous InGaZnO₄, ZnGa₂O₄ and ZnAl₂O₄, seven separations of O 1s from a metal's line, less the same in that metal's own oxide, were 92% (0.23 eV) off in r²SCAN, which misses that bar, though the sources themselves scatter by 0.1 to 0.3 eV. The shifts of metal–metal bonds in GaSe and InSe had the right sign and were 33% too small, but are too few for a test. No shift at a vacancy or a hydride was checked.", "series": "XPS shifts: oxygen vacancies in amorphous In–Ga–Zn oxide (In:Ga:Zn = 4:1:1)", "cell": {"name": "cell 4, site 98", "atoms_with_no_defect": "In48 Ga12 Zn12 O102", "side_Å": 13.05, "film's_density_g/cm³": 6.37}, "charge": "0", "metals_about_the_vacant_site_in_the_perfect_film": "In3Zn", "atoms_within_4_Å_of_the_defect_or_described_below,_by_their_numbers_in_this_cell,_xyz_in_Å": "the vacant site: 0.00 0.00 0.00; In 22: 1.00 0.91 -1.01; In 37: -1.73 -0.69 -0.91; Zn 62: 1.18 -1.63 1.05; In 17: -0.86 1.83 1.32; O 102: 0.91 0.99 2.18; O 133: -2.45 0.99 0.25; O 76: -2.04 -1.62 1.36; O 73: -0.56 -1.99 -2.12; O 157: 0.22 3.04 0.01; O 95: 1.40 -2.76 -0.44; O 142: 2.67 1.80 0.17; O 115: 2.60 -0.28 -1.89; Zn 61: 1.50 -1.86 -2.23; O 110: 3.05 -0.84 1.09; O 117: 0.40 1.74 -2.83; O 98: 0.54 -1.84 2.81; Ga 54: 2.75 0.89 1.83; O 130: -1.89 0.87 3.05; O 134: -2.45 0.54 -2.75; Ga 53: -3.10 -0.32 2.18; In 3: 0.11 0.35 3.98", "about_this_form": ["In r²SCAN this form's highest filled level lies over the conduction edge or within 0.3 eV of it, so in a larger cell the band may take its electrons."], "atoms": [{"line": "O 1s of atom 102", "is": "the most changed O within 4 Å", "neighbours_(and_how_many_O_each_metal_has)": "Ga at 1.87 Å (5 O), In at 2.08 Å (6 O), In at 2.14 Å (5 O)", "from_the_defect_Å": 2.56, "in_the_perfect_film": "Ga at 1.85 Å (5 O), In at 2.07 Å (6 O), In at 2.17 Å (6 O)", "moved_from_there_Å": 0.28, "initial-state_shift_in_r²SCAN_eV": 0.28, "of_which_the_change_from_the_perfect_film_eV": 0.29, "shift_with_the_hole_eV": {"r²SCAN": 0.27, "LAK": 0.27, "HSE06": 0.26}}, {"line": "In 3d of atom 22", "is": "a metal with a share of the trapped electrons", "neighbours": "O at 2.09, 2.18, 2.23 and 2.49 Å; nearest metal Zn at 3.06 Å", "from_the_defect_Å": 1.69, "in_the_perfect_film": "O at 2.04, 2.09, 2.12, 2.12 and 2.29 Å; nearest metal In at 3.20 Å", "moved_from_there_Å": 0.42, "s_electrons_gained_in_r²SCAN": 0.14, "initial-state_shift_in_r²SCAN_eV": 0.22, "of_which_the_change_from_the_perfect_film_eV": 0.3, "shift_with_the_hole_eV": {"r²SCAN": -0.53, "LAK": -0.54, "HSE06": -0.61}}, {"line": "In 3d of atom 37", "is": "a metal with a share of the trapped electrons", "neighbours": "O at 2.12, 2.17, 2.17, 2.33 and 2.47 Å; nearest metal In at 3.16 Å", "from_the_defect_Å": 2.07, "in_the_perfect_film": "O at 2.12, 2.15, 2.16, 2.20, 2.32 and 2.44 Å; nearest metal In at 3.17 Å", "moved_from_there_Å": 0.11, "s_electrons_gained_in_r²SCAN": 0.05, "initial-state_shift_in_r²SCAN_eV": 0.51, "of_which_the_change_from_the_perfect_film_eV": 0.34, "shift_with_the_hole_eV": {"r²SCAN": -0.05, "LAK": -0.06, "HSE06": -0.1}}], "other_atoms_within_4_Å": {"columns": "the atom (and its neighbours), its distance from the defect in Å, its initial-state shift in r²SCAN, and the change in that from the perfect film, in eV", "rows": ["Zn 62 (3 O, was 4 O) 2.27 0.40 0.79", "In 17 (5 O, was 6 O) 2.42 0.07 0.25", "O 133 (In3) 2.66 0.37 0.26", "O 76 (In3Ga) 2.94 0.22 0.07", "O 73 (In2Zn) 2.96 0.06 0.18", "O 157 (In4) 3.05 0.06 -0.13", "O 95 (In2Zn2) 3.13 -0.26 0.18", "O 142 (In3Ga) 3.22 0.03 -0.15", "O 115 (In2Zn2) 3.23 -0.30 -0.12", "Zn 61 (4 O) 3.26 0.03 0.09", "O 110 (InGaZn2) 3.35 0.01 0.12", "O 117 (In3) 3.35 -0.49 -0.13", "O 98 (In3Zn) 3.40 -0.04 0.11", "Ga 54 (5 O) 3.42 0.06 0.08", "O 130 (In2Ga2) 3.69 0.54 0.01", "O 134 (In3Ga) 3.72 0.53 -0.06", "Ga 53 (4 O) 3.80 0.24 0.02", "In 3 (6 O) 4.00 -0.10 0.05"]}, "initial-state_shifts_in_r²SCAN_of_the_cell's_101_O": {"mean_change_from_the_perfect_film_of_the_13_within_4_Å_eV": 0.05, "greatest_eV": {"here": 0.64, "at_the_same_sites_in_the_perfect_film": 0.64}, "number_over_+0.8_eV": {"here": 0, "at_the_same_sites_in_the_perfect_film": 0}}, "mean_seconds_for_one_hole_on_16_vCPUs,_with_the_last_two_starting_from_r²SCAN's_orbitals": {"the start in PBEsol": 209, "r²SCAN": 370, "LAK": 408, "HSE06": 2391}, "run_times": ["r²SCAN ground state, with core levels and field gradients, in VASP, 2 runs (173 to 174 atoms): 580 to 749 s each on 16 vCPUs (AMD EPYC, Intel Xeon).", "single points with a core hole in r²SCAN, then LAK, then HSE06, in VASP, 3 runs (173 atoms): 2,647 to 3,853 s each on 16 vCPUs (Intel Xeon).", "LAK ground state, with core levels and field gradients, in VASP (173 atoms): 1,029 s on 16 vCPUs (Intel Xeon).", "HSE06 ground state, with core levels and field gradients, in VASP (173 atoms): 3,090 s on 16 vCPUs (Intel Xeon)."]}